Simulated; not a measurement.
{"formula": "HfTeSe", "space_group": "C2/m", "property": "band gap", "method": {"name": "HSE06, without phonons or spin–orbit coupling, but for the values that name the coupling", "program": "dft"}, "notes": ["The change that spin–orbit coupling makes to the gap is from HSE06 made self-consistent with it.", "The gap with the coupling is the one to compare with measurement.", "In our tests on 16 gaps under 4 eV, HSE06 with the coupling was 0.2 eV narrower than measured on average, and it can be 1 eV narrower in an ionic crystal.", "Coordinates of k are in the reciprocal axes of the conventional cell."], "values": {"band_gap_eV": 0.34, "gap_type": "indirect", "valence_top_at": "Γ", "conduction_bottom_at": "zone-boundary point k = (0.5, 0.5, −0.5)", "least_direct_gap_eV": 0.57, "least_direct_gap_at": "Γ", "band_gap_with_spin_orbit_eV": 0.14, "least_direct_gap_with_spin_orbit_eV": 0.39}, "structure": {"cell": {"a": 14.508, "b": 3.871, "c": 6.683, "beta": 115.22}, "sites": [["Hf", "4i", 0.2502, 0, 0.2592], ["Te", "4i", 0.1137, 0, 0.7936], ["Se", "4i", 0.3649, 0, 0.6938]], "relaxed_in": "r²SCAN+rVV10", "starting_structure": "a calculated one from the Alexandria database"}, "ground_state": {"method": "r²SCAN+rVV10", "program": "dft", "energy_above_hull_meV_per_atom": 4, "band_gap_eV": 0.07, "band_gap_with_spin_orbit_eV": 0.0, "magnetic_order": "none"}, "notes_on_the_results": {"on_the_method": {"known_error": "In our tests on 27 semiconductors to which it gave under 1 eV, HSE06 missed the measured gap by 0.2 eV on average."}}, "run_times": {"this_property": ["HSE06 single point with band energies, 6 runs (6 atoms): from 25 s (72 k-points, bands at 5 k-points) to 38 s (80 k-points, bands at 6 k-points) on 16 vCPUs (AMD EPYC), summing to 3.2 min.", "HSE06+SOC single point (6 atoms, 72 k-points): 1.8 min on 16 vCPUs (AMD EPYC).", "HSE06+SOC single point with band energies, 2 runs (6 atoms, 72 k-points, bands at 5 k-points): 4.2 to 4.7 min each on 16 vCPUs (AMD EPYC).", "Together these used 3.7 vCPU-hours."]}}